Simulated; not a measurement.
{"film": "amorphous Ga–Zn oxide (Ga:Zn = 2:1)", "defect": "one H in an oxygen vacancy", "method": "Plane-wave PAW DFT in VASP 6.6.1, with the potentials In_d, Ga_d_GW, Zn, O and H, at 450 eV, in a periodic amorphous cell of about 72 metal atoms, made self-consistent at the one k-point (¼, ¼, ¼). Each run begins with a rough one in PBEsol, which in a charged cell gives a BRMIX warning, as it starts from neutral atoms. Every run is a single point at a structure that r²SCAN relaxed in our DFT code, in a cell that a learned potential had quenched. A defect's structure is a minimum from a search about one site. It needn't be the lowest there, nor its charge the stable one. The cell has one defect for about 100 O, and a uniform background cancels any charge. Its O are matched to the perfect film's by the least movement, which also names any vacant site, and a distance from the defect is from the nearest of that site and its H. r²SCAN and LAK are meta-GGAs, and HSE06 is a screened hybrid. A shift is a core electron's binding energy, as XPS sees it, less its element's mean in the perfect cell. An initial-state shift has no hole, and is that of the depth of r²SCAN's 1s level, for the metals too. A shift with the hole comes from the cost in total energy of taking an electron from one atom's O 1s, In 3d, Ga 2p or Zn 2p shell and out of the cell, while the valence electrons relax, without spin, and the atoms and the other core electrons are held. That cost less the 1s level's depth is set against its mean over eight O, or two atoms of that metal, drawn at random from the perfect cell, and the difference is added to the initial-state shift. A defect's cell is aligned with the perfect one on the levels of the half of the atoms that lie furthest from the defect. The atoms described are any hydroxyl's O, the nearest metal to any H on metal and, where electrons are trapped, the nearby metal or pair of metals whose spheres gain most s electrons in r²SCAN. Beside an H, those must also match the metals that hold the electrons in our DFT code. If that leaves no O or no metal, the most changed one is added, which is that within 4 Å whose 1s level the defect moves most, up or down. In, Ga and Zn count as bonded to O within 2.65, 2.35 and 2.5 Å, and to H within 2.45, 2.2 and 2.25, and H to O within 1.3.", "film's_making": "The film is modelled by 8 cubic, periodic and stoichiometric cells of 168 atoms, with no surface and no hydrogen of their own. A learned potential cooled each from a melt, at 10 K/ps from 1,900 to 700 K, at no pressure. r²SCAN relaxed the cells to zero pressure, though a cube keeps a shear stress of about 1 GPa, and aged them: it put a vacancy (neutral, and +2) or a proton at each O, or a hydride beside each metal atom, relaxed, undid that and relaxed again, and kept any form that was over 0.04 eV lower with no O–O or metal–metal bond. A wider search can still find lower ones. A sputtered or ALD film isn't made so, and its structure may differ.", "known_errors": "An initial-state shift can have the wrong sign beside a defect: in our first 450 or so defects, r²SCAN's hole added 0.4 to 1.0 eV at a hydroxyl, and took 0.3 to 1.0 eV from a metal with trapped electrons, 0.2 ± 0.1 from a hydride's metal and 0.1 ± 0.2 from an O beside a vacancy. Beside a charged defect that was alone, with no free carriers, the shifts would be roughly 0.2 eV higher for each positive charge and lower for each negative one, which can be 100% of them, and that isn't added. The few drawn atoms leave the zero of the shifts with a hole unsure by about 0.04 eV, or 8% of a shift of 0.5 eV. In five defects' cells, a cutoff of 600 eV or four k-points moved r²SCAN's shifts by at most 0.01 eV, or 2% of their mean size. Between gases, such shifts were within about 5% of those of PySCF with all electrons, though each metal had only two or three gases. No larger cell was tried, and no second code has repeated a film.", "lab_check": "Against hydroxyls' measured O 1s shifts in eight crystalline hydroxides and oxyhydroxides, r²SCAN's were 14% (0.16 eV) off on average, mostly too small, which passes our bar of 25%. LAK's and HSE06's were 12% off. In amorphous InGaZnO₄, ZnGa₂O₄ and ZnAl₂O₄, seven separations of O 1s from a metal's line, less the same in that metal's own oxide, were 92% (0.23 eV) off in r²SCAN, which misses that bar, though the sources themselves scatter by 0.1 to 0.3 eV. The shifts of metal–metal bonds in GaSe and InSe had the right sign and were 33% too small, but are too few for a test. No shift at a vacancy or a hydride was checked.", "series": "XPS shifts: single H atoms in oxygen vacancies in amorphous Ga–Zn oxide (Ga:Zn = 2:1)", "cell": {"name": "cell 4, site 161", "atoms_with_no_defect": "Ga48 Zn24 O96", "side_Å": 12.8, "film's_density_g/cm³": 5.08}, "charge": "−1", "hydrogen_is": "H on metal", "metals_about_the_vacant_site_in_the_perfect_film": "Ga2Zn", "atoms_within_4_Å_of_the_defect_or_described_below,_by_their_numbers_in_this_cell,_xyz_in_Å": "the vacant site: -1.30 0.90 1.46; H 167: 0.00 0.00 0.00; Ga 42: -1.41 -0.07 0.77; Zn 66: 1.61 0.01 0.51; Zn 69: -3.02 1.33 1.99; Ga 30: 0.12 1.57 3.29; O 74: 0.00 -1.17 -2.11; O 132: 1.81 1.12 -1.20; O 145: -1.27 -1.94 0.90; O 121: 1.25 1.28 1.92; Ga 6: 0.66 0.48 -2.51; Ga 39: -1.18 3.54 1.22; O 111: -2.44 0.06 -1.10; O 86: -0.86 0.14 4.02; O 78: -0.78 3.13 3.00; O 80: -0.34 2.86 -0.29; O 165: -2.98 3.18 1.25; Zn 56: -1.72 1.99 -1.45; O 95: 2.78 -1.28 -0.43; O 144: -4.36 -0.10 1.23; Ga 12: -1.83 -1.36 -2.31; Ga 21: 1.42 2.89 -0.87; O 149: 1.63 -2.32 1.90; O 77: -3.67 1.26 3.91; O 139: -0.64 1.64 -3.05; Ga 25: -0.93 -3.49 -0.22; Ga 29: 2.18 -2.94 0.31; O 72: 0.85 -3.55 -0.76; Ga 8: -4.28 -0.05 -0.61; O 143: -2.83 -2.02 3.32; Ga 24: -2.35 0.71 5.10; Ga 45: -1.41 -2.84 2.53", "about_this_form": ["A wider search in r²SCAN has since found a lower form at this site and charge.", "The perfect film here is a lower form of the cell, to which the search for this defect led, though the drawn atoms are the first form's.", "Its H is bonded as at charge +1, and metals nearby trap the two further electrons. Except in Ga-rich films with no In, such forms nearly always lie over their site's form at +1 in HSE06, even with the Fermi level at the conduction edge."], "atoms": [{"line": "O 1s of atom 74", "is": "the most changed O within 4 Å", "neighbours_(and_how_many_O_each_metal_has)": "Ga at 1.82 Å (4 O), Ga at 1.85 Å (4 O), Zn at 2.07 Å (5 O)", "from_the_defect_Å": 2.41, "in_the_perfect_film": "Ga at 1.87 Å (4 O), Ga at 1.88 Å (4 O), Ga at 2.00 Å (4 O)", "moved_from_there_Å": 0.76, "initial-state_shift_in_r²SCAN_eV": -0.45, "of_which_the_change_from_the_perfect_film_eV": -1.02, "shift_with_the_hole_eV": {"r²SCAN": -0.42, "LAK": -0.44, "HSE06": -0.43}}, {"line": "Ga 2p of atom 42", "is": "a metal with a share of the trapped electrons", "neighbours": "O at 1.88 and 2.14 Å; H at 1.61 Å; nearest metal Zn at 2.46 Å", "from_the_defect_Å": 1.19, "in_the_perfect_film": "O at 1.81, 1.83, 1.85 and 2.00 Å; nearest metal Zn at 2.97 Å", "moved_from_there_Å": 0.71, "s_electrons_gained_in_r²SCAN": 0.2, "initial-state_shift_in_r²SCAN_eV": 0.01, "of_which_the_change_from_the_perfect_film_eV": -0.33, "shift_with_the_hole_eV": {"r²SCAN": -0.58, "LAK": -0.58, "HSE06": -0.63}}, {"line": "Zn 2p of atom 69", "is": "a metal with a share of the trapped electrons", "neighbours": "O at 1.99, 2.03 and 2.10 Å; nearest metal Ga at 2.46 Å", "from_the_defect_Å": 1.85, "in_the_perfect_film": "O at 1.94, 1.99, 2.01 and 2.02 Å; nearest metal Ga at 2.97 Å", "moved_from_there_Å": 0.23, "s_electrons_gained_in_r²SCAN": 0.07, "initial-state_shift_in_r²SCAN_eV": 0.46, "of_which_the_change_from_the_perfect_film_eV": 0.57, "shift_with_the_hole_eV": {"r²SCAN": 0.03, "LAK": 0.01, "HSE06": 0.0}}], "other_atoms_within_4_Å": {"columns": "the atom (and its neighbours), its distance from the defect in Å, its initial-state shift in r²SCAN, and the change in that from the perfect film, in eV", "rows": ["Zn 66 (3 O and 1 H, was 3 O) 1.69 0.42 -0.26", "Ga 30 (4 O, was 5 O) 2.41 0.20 0.45", "O 132 (Ga2Zn) 2.45 -0.05 -0.05", "O 145 (Ga3) 2.49 -0.31 -0.40", "O 121 (GaZn2) 2.62 -0.23 0.16", "Ga 6 (4 O) 2.64 -0.10 -0.32", "Ga 39 (4 O) 2.65 0.04 0.21", "O 111 (Ga3Zn, was Ga2Zn) 2.67 0.79 0.82", "O 86 (Ga3) 2.71 0.81 0.36", "O 78 (Ga2Zn) 2.76 -0.03 0.38", "O 80 (Ga2Zn) 2.79 0.13 0.16", "O 165 (GaZn2) 2.83 -0.43 0.09", "Zn 56 (4 O) 3.00 -0.06 0.38", "O 95 (GaZn3) 3.09 0.20 -0.19", "O 144 (Ga2Zn) 3.23 0.01 -0.07", "Ga 12 (4 O) 3.24 0.17 -0.41", "Ga 21 (4 O) 3.34 0.24 0.12", "O 149 (Ga2) 3.42 -0.47 -0.06", "O 77 (Ga2Zn) 3.42 0.45 0.02", "O 139 (GaZn2) 3.52 -0.01 -0.04", "Ga 25 (5 O) 3.62 0.02 -0.10", "Ga 29 (4 O) 3.67 -0.17 -0.15", "O 72 (Ga2Zn) 3.73 -0.05 -0.36", "Ga 8 (4 O) 3.75 0.12 0.30", "O 143 (Ga2Zn) 3.79 -0.53 0.08", "Ga 24 (4 O) 3.79 0.56 0.11", "Ga 45 (4 O) 3.90 -0.13 -0.07"]}, "initial-state_shifts_in_r²SCAN_of_the_cell's_95_O": {"mean_change_from_the_perfect_film_of_the_16_within_4_Å_eV": -0.01, "greatest_eV": {"here": 0.86, "at_the_same_sites_in_the_perfect_film": 1.06}, "number_over_+0.8_eV": {"here": 4, "at_the_same_sites_in_the_perfect_film": 5}}, "rough_addition_to_the_shifts_beside_the_defect_if_it_were_alone,_with_no_background_or_free_carriers,_as_a_point_charge_in_the_film's_calculated_static_permittivity_eV": -0.25, "mean_seconds_for_one_hole_on_16_vCPUs,_with_the_last_two_starting_from_r²SCAN's_orbitals": {"the start in PBEsol": 278, "r²SCAN": 308, "LAK": 318, "HSE06": 2774}, "run_times": ["r²SCAN ground state, with core levels and field gradients, in VASP, 2 runs (168 atoms): 548 to 643 s each on 16 vCPUs (AMD EPYC, Intel Xeon).", "single points with a core hole in r²SCAN, then LAK, then HSE06, in VASP, 3 runs (168 atoms): 3,474 to 3,945 s each on 16 vCPUs (AMD EPYC, Intel Xeon).", "LAK ground state, with core levels and field gradients, in VASP (168 atoms): 502 s on 16 vCPUs (Intel Xeon).", "HSE06 ground state, with core levels and field gradients, in VASP (168 atoms): 2,927 s on 16 vCPUs (Intel Xeon)."]}